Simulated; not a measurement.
{"material": "amorphous Ge₄₅Se₃₉Te₁₆", "nominal_atomic_percent": {"Ge": 45.0, "Se": 39.0, "Te": 16.0}, "how_its_cells_were_made": "A learned potential (a NEP) cooled 6 melts of about 100 atoms (starting temperature 1200 K) at 0.7 K/ps, under 0.3 GPa, and another, PET-MAD, annealed them. VASP, in r²SCAN+rVV10 without spin, then relaxed each glass's atoms and volume at 0 K. The melts were cooled under a load, which was chosen to bring six trial glasses near their measured densities. So fast a quench leaves more disorder than a real glass has, and the composition may really crystallise or unmix.", "cell": "Number 4 of 6. One cell's values scatter about the glass's.", "atoms_in_the_cell": {"Ge": 45, "Se": 39, "Te": 16}, "structure": {"method": "A learned potential's quench, last relaxed in r²SCAN+rVV10 by our DFT code.", "cubic_cell_side_angstrom": 14.073, "positions_angstrom": {"Ge": [[9.26, 7.5, 4.01], [7.32, 4.74, 9.58], [9.42, 13.08, 2.13], [8.89, 9.93, 10.03], [8.93, 3.97, 6.03], [12.04, 7.68, 6.11], [5.59, 11.74, 2.44], [0.94, 4.22, 5.98], [12.36, 2.07, 13.78], [12.96, 12.41, 0.0], [4.88, 0.09, 2.47], [13.94, 3.89, 2.28], [1.47, 6.76, 6.06], [2.63, 12.15, 0.64], [12.4, 5.25, 11.72], [7.66, 3.23, 1.63], [3.62, 5.61, 2.65], [11.26, 1.66, 10.0], [12.06, 10.18, 2.82], [5.87, 1.72, 0.84], [3.73, 12.15, 8.8], [4.97, 12.42, 13.16], [10.57, 8.16, 9.67], [10.09, 2.98, 2.37], [5.21, 4.53, 12.68], [1.42, 11.41, 11.78], [12.98, 3.57, 9.96], [2.99, 4.92, 9.57], [5.44, 0.64, 10.74], [14.06, 6.79, 2.91], [7.68, 7.81, 7.45], [5.14, 5.19, 6.27], [14.06, 7.08, 9.38], [13.08, 13.85, 2.83], [10.53, 13.41, 9.18], [4.23, 8.82, 1.08], [5.38, 8.59, 10.53], [0.36, 9.08, 14.07], [7.55, 1.27, 9.31], [6.31, 6.33, 1.47], [11.27, 1.34, 5.6], [2.29, 0.92, 4.71], [6.07, 12.82, 6.04], [1.23, 0.41, 9.64], [12.99, 13.91, 6.64]], "Se": [[3.49, 0.42, 8.46], [0.41, 2.05, 0.67], [13.27, 10.62, 12.22], [8.65, 13.79, 7.8], [9.7, 6.69, 7.93], [12.15, 12.17, 8.01], [11.08, 12.86, 3.94], [0.47, 11.13, 1.58], [5.18, 3.57, 10.47], [5.0, 0.75, 4.78], [1.67, 11.11, 9.45], [9.77, 11.96, 10.99], [0.05, 1.58, 7.73], [6.41, 10.8, 0.4], [11.7, 4.38, 13.84], [6.78, 4.68, 3.32], [10.43, 1.06, 0.79], [4.0, 3.08, 0.07], [1.67, 13.52, 12.73], [3.68, 10.4, 2.94], [7.65, 10.12, 8.01], [2.0, 7.67, 8.28], [7.57, 8.76, 11.67], [0.36, 6.63, 11.69], [2.05, 7.17, 1.44], [7.02, 3.05, 7.7], [7.17, 7.46, 5.21], [2.06, 3.81, 3.64], [2.52, 0.28, 2.25], [3.16, 3.87, 7.22], [9.14, 2.36, 10.83], [13.01, 5.28, 8.21], [7.23, 11.67, 4.14], [12.68, 9.0, 9.01], [12.94, 2.1, 3.99], [5.8, 6.64, 8.5], [12.48, 0.67, 11.86], [3.1, 10.05, 12.92], [10.88, 2.98, 7.29]], "Te": [[7.05, 0.28, 13.09], [7.68, 4.75, 13.52], [10.36, 9.6, 5.03], [0.5, 12.72, 4.96], [4.1, 11.0, 6.54], [8.91, 1.64, 4.47], [10.33, 6.79, 11.8], [0.22, 8.79, 4.85], [5.77, 11.95, 10.5], [1.36, 2.95, 10.82], [8.32, 8.12, 1.72], [4.17, 6.89, 12.39], [11.06, 5.65, 4.34], [12.25, 7.86, 1.26], [3.82, 7.18, 4.99], [10.55, 11.07, 0.69]]}}, "density": {"method": "The volume that VASP's r²SCAN+rVV10 gave after the learned potential's quench.", "known_error": "It was about 4% under the measured density in 32 chalcogenide glasses and films.", "g_per_cm3": 5.0}, "thermal_conductivity": {"method": "Calculated by the harmonic theory of Allen and Feldman, in r²SCAN+rVV10 without spin, by our plane-wave PAW DFT code. That relaxed the cell's atoms again at its volume, to 0.003 eV/Å, and found its force constants by perturbation theory, at 300 eV and Γ. They were interpolated to 4×4×4 wavevectors, with the long-ranged forces of the Born charges. A mode's diffusivity sums its couplings to the others by the heat flux, and we gave that sum's delta function a Gaussian's standard deviation of 0.38 meV, which is four spacings of the lower half of the modes. The modes have Bose–Einstein statistics, and the structure is frozen at every temperature. Anharmonicity, the long free paths of sound waves, any electrons' heat and a film's interfaces are left out.", "known_error": "It usually reads low, and it failed its check on changes. For about 35 chalcogenide glasses and films at room temperature, it gave a median of about 0.75 of the measured value, and 0.6 to 1.15 for eight in ten. Most bulk selenides read about 0.7, as did Ge₂Sb₂Te₅, the best-measured film, while one laboratory's films and two Te-rich glasses mostly read high. It followed the changes among bulk Ge–Ga–Se glasses, but among like tellurides it did worse than assuming none. Other temperatures are unchecked, and many such glasses soften or crystallise below 600 K.", "at_300_k_w_per_m_k": 0.182, "along_x_y_and_z_at_300_k_w_per_m_k": [0.178, 0.18, 0.187], "by_temperature_w_per_m_k": {"100 K": 0.164, "150 K": 0.174, "200 K": 0.178, "250 K": 0.18, "300 K": 0.182, "400 K": 0.183, "500 K": 0.183, "600 K": 0.184}}, "dielectric_response": {"method": "Perturbation theory in r²SCAN+rVV10 by our DFT code, on one shifted k-point, with the ions' part from the harmonic modes at Γ. One soft mode can dominate that part in a cell.", "known_error": "These weren't checked against measurements, and defect levels in a quenched cell's gap can inflate them. In 99 chalcogenide cells the electronic constant was a median 6% above that of a method in VASP, and the static one 9%. In this cell, the program warned that the k-points may be too few for this response.", "electronic_dielectric_constant": 12.4, "static_dielectric_constant": 23.8, "mean_born_charges_e": {"Ge": 2.35, "Se": -2.08, "Te": -1.54}}, "run_times": ["r²SCAN+rVV10 relaxation, perturbation theory with a field and Allen–Feldman sums in our DFT code (100 atoms): 881 s on 16 vCPUs (AMD EPYC)."]}